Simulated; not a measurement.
{"formula": "AuSe", "space_group": "C2/m", "property": "band gap", "method": {"name": "HSE06, without phonons or spin–orbit coupling, but for the values that name the coupling", "program": "dft"}, "notes": ["HSE06's band edges were sought on its k-mesh, at points where the ground state's bands lie at or near their edges, and where its own levels pointed to a narrower gap. So a place that symmetry doesn't fix is usually taken from those bands, and is only rough.", "The change that spin–orbit coupling makes to the gap is from HSE06 made self-consistent with it.", "Coordinates of k are in the reciprocal axes of the conventional cell."], "caution": "The crystal's structure or ground state is in some doubt; see the notes after the results.", "structure": {"cell": {"a": 8.333, "b": 3.685, "c": 6.344, "beta": 105.82}, "sites": [["Au", "2a", 0, 0, 0], ["Au", "2d", 0, 0.5, 0.5], ["Se", "4i", 0.1594, 0, 0.7312]], "relaxed_in": "r²SCAN+rVV10", "starting_structure": "a measured one from the Crystallography Open Database"}, "values": {"band_gap_eV": 0.14, "gap_type": "indirect", "valence_top_at": "near k = (0.78, 0, −0.33)", "conduction_bottom_at": "near k = (0.99, 0.29, 0.01)", "least_direct_gap_eV": 1.33, "least_direct_gap_at": "near k = (1, 0.28, 0)", "band_gap_with_spin_orbit_eV": 0.14, "least_direct_gap_with_spin_orbit_eV": 1.34}, "measured": ["Measured: band gap 0.7 eV (β, bulk).", "Measured: band gap 0.6 eV (α, bulk)."], "ground_state": {"method": "r²SCAN+rVV10", "program": "dft", "energy_above_hull_meV_per_atom": 0, "band_gap_eV": 0.0, "band_gap_with_spin_orbit_eV": 0.0, "magnetic_order": "none"}, "notes_on_the_results": {"notes": ["The remaining notes are on the crystal's structure and ground state.", "The ground state's bands, in r²SCAN+rVV10, touch or overlap only slightly, and that functional can close a real gap."], "on_the_method": {"known_error": "In our tests on 27 semiconductors to which it gave under 1 eV, HSE06 missed the measured gap by 0.2 eV on average."}}, "run_times": {"this_property": ["HSE06 single point with band energies, 2 runs (4 atoms): 28 s (36 k-points, bands at 3 k-points) and 85 s (192 k-points, bands at 5 k-points) on 16 vCPUs.", "HSE06+SOC single point with band energies (4 atoms, 36 k-points, bands at 3 k-points): 73 s on 16 vCPUs (AMD EPYC).", "Together these used 50 vCPU-minutes."]}}